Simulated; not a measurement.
{"formula": "RbHgTaBr6", "space_group": "P-31c", "property": "electric field gradients and quadrupole couplings", "method": {"name": "r²SCAN+rVV10", "program": "dft", "known_error": "These runs use's own PAW data, which differ from the ground state's."}, "notes": ["The gradients are for atoms at rest. Vzz is the tensor's principal value of largest size. A coupling is the size of eQVzz/h, for the isotope's tabulated quadrupole moment Q (Stone, IAEA, INDC(NDS)-0833, 2021).", "Spin–orbit coupling is left out, which can move the gradients at and beside Hg and Ta. In our tests it moved some heavy elements' by next to nothing, and Bi's in Bi₂Se₃ by over half.", "We haven't compared a gradient at Hg with measurement, so the known error doesn't cover it."], "caution": "The crystal's structure or ground state is in some doubt; see the notes after the results.", "values": {"sites": {"Rb": {"Vzz_1e21_V_per_m2": 1.88, "asymmetry": 0.0, "isotope": "87Rb", "quadrupole_coupling_size_MHz": 6.08, "highest_NQR_line_MHz": 3.04}, "Hg": {"Vzz_1e21_V_per_m2": 2.66, "asymmetry": 0.0, "Vzz_axis": "along c", "isotope": "201Hg", "quadrupole_coupling_size_MHz": 24.9, "highest_NQR_line_MHz": 12.5}, "Ta": {"Vzz_1e21_V_per_m2": 2.3, "asymmetry": 0.0, "isotope": "181Ta", "quadrupole_coupling_size_MHz": 176, "highest_NQR_line_MHz": 37.7}, "Br": {"Vzz_1e21_V_per_m2": 19.3, "asymmetry": 0.11, "isotope": "79Br", "quadrupole_coupling_size_MHz": 144, "highest_NQR_line_MHz": 72.0}}}, "structure": {"cell": {"a": 8.357, "c": 11.078}, "sites": [["Rb", "2c", "1/3", "2/3", 0.25], ["Hg", "2b", 0, 0, 0], ["Ta", "2d", "2/3", "1/3", 0.25], ["Br", "12i", 0.0873, 0.4198, 0.6186]], "relaxed_in": "r²SCAN+rVV10", "starting_structure": "a calculated one from the Alexandria database"}, "ground_state": {"method": "r²SCAN+rVV10", "program": "dft", "energy_above_hull_meV_per_atom": 107, "magnetic_order": "none"}, "notes_on_the_results": {"notes": ["The remaining notes are on the crystal's structure and ground state.", "At its size, the gap in r²SCAN+rVV10 is typically 20 to 40% too narrow, by our tests, and can be under half the real one."]}, "run_times": {"this_property": ["r²SCAN+rVV10 single point with electric field gradients (18 atoms, 81 k-points): 35 s on 4 vCPUs (Intel Xeon)."]}}